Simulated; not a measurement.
{"formula": "Tl3La2ScSe6", "space_group": "C2/m", "property": "orbital make-up of the electronic states", "method": {"name": "r²SCAN+rVV10, with Löwdin's projections of the states", "program": "our DFT code", "known_error": "In our tests on 61 crystals, our DFT code and VASP agreed within 0.05 eV on a centre and 1 point on a share nine times in ten, but another choice of orbitals often changes a share by 10 to 60% of itself, and typically moves a centre by 0.1 eV, or by 0.3 for an early metal's d and 0.7 for a metal's p."}, "notes": ["Our DFT code projects the states on free atoms' orbitals, made orthogonal by Löwdin's method, and our own script averages over energy, so counts and shares are approximate.", "A shell's centre is the mean energy of the middle 80% of its filled states, over all its element's atoms, and its marks are the means around their 10% and 90% points. Its count includes its share of the bonds, so a formally empty shell has one too.", "Energies are from the valence-band top, and states are counted down to −12 eV, or −17 for Tl 6s, Tl 6p, La 5d, Sc 3d and Se 4p. A shell may have gaps between its marks, so its centre is a mean and needn't be a level. Weight in a distant band can pull a mark far out, and the centre too.", "The shares of the highest filled and the lowest empty state are means over any states that are degenerate with them. Those within 0.3 eV can differ, since a flatter band nearby can outweigh that state.", "The rest of the states lies in shells that aren't named, such as most elements' outer s, or in no orbital, as between the atoms. Most metals' empty p shells aren't projected on, so their neighbours' counts and shares take in part of that weight.", "The d shells of La and Sc are wide enough to take in part of the neighbours' states, so their weight in the filled states can be too high.", "The f shell of La is empty in the free atom, so its count is mixed in from other states, and its weight in the filled states depends much on the projection.", "r²SCAN puts the empty f levels of La too low, so their share of the lowest empty states can be too high.", "These states are calculated without spin–orbit coupling, which would split Se 4p and Tl 6p.", "The remaining notes are on the crystal's structure and ground state.", "The gap in r²SCAN+rVV10 is typically 20 to 30% too narrow, by our tests."], "values": {"filled_shells": {"Tl 6s": {"electrons_per_atom": 1.9, "centre_eV": -4.8, "lower_mark_eV": -6.1, "upper_mark_eV": -1.3}, "Tl 6p": {"electrons_per_atom": 0.9, "centre_eV": null, "lower_mark_eV": null, "upper_mark_eV": -1.9}, "La 5d": {"electrons_per_atom": 1.8, "centre_eV": null, "lower_mark_eV": null, "upper_mark_eV": -1.5}, "La 4f": {"electrons_per_atom": 0.2, "centre_eV": -1.71, "lower_mark_eV": -3.1, "upper_mark_eV": -0.9}, "Sc 3d": {"electrons_per_atom": 1.6, "centre_eV": null, "lower_mark_eV": null, "upper_mark_eV": -1.5}, "Se 4p": {"electrons_per_atom": 4.6, "centre_eV": -2.4, "lower_mark_eV": -4.1, "upper_mark_eV": -1.3}}, "shares_within_0.3_eV_of_the_valence_band_top_percent": {"Se 4p": 69, "Tl 6s": 20, "La 4f": 6, "Tl 6p": 1, "La 5d": 1, "Sc 3d": 1, "the rest": 2}, "shares_within_0.3_eV_of_the_conduction_band_bottom_percent": {"La 5d": 41, "Sc 3d": 34, "Se 4p": 8, "Tl 6p": 6, "La 4f": 4, "the rest": 8}, "shares_of_the_highest_filled_state_percent": {"Se 4p": 70, "Tl 6s": 21, "La 4f": 7, "the rest": 2}, "shares_of_the_lowest_empty_state_percent": {"La 5d": 50, "Sc 3d": 23, "Tl 6p": 9, "Se 4p": 6, "La 4f": 2, "the rest": 10}}, "structure": {"cell": {"a": 7.357, "b": 12.698, "c": 7.994, "beta": 107.75}, "sites": [["Tl", "2a", 0, 0, 0], ["Tl", "4g", 0, 0.329, 0], ["La", "4h", 0, 0.1662, 0.5], ["Sc", "2d", 0, 0.5, 0.5], ["Se", "4i", 0.2617, 0, 0.7135], ["Se", "8j", 0.2229, 0.3458, 0.7056]], "relaxed_in": "r²SCAN+rVV10", "starting_structure": "a calculated one from the Alexandria database"}, "ground_state": {"method": "r²SCAN+rVV10", "program": "our DFT code", "energy_above_hull_meV_per_atom": 20, "magnetic_order": "none"}, "notes_on_the_results": {"notes": ["Part of Tl 6p lies far down, among the s bands, which pull its lower mark down to −12.5 eV, and can pull its centre too, which comes out at −4.42 eV, so neither is given as a value.", "Part of La 5d lies far down, among the s bands, which pull its lower mark down to −11.6 eV, and can pull its centre too, which comes out at −3.51 eV, so neither is given as a value.", "Part of Sc 3d lies far down, among the s bands, which pull its lower mark down to −7.7 eV, and can pull its centre too, which comes out at −2.53 eV, so neither is given as a value."]}, "run_times": {"this_property": ["Our DFT code, r²SCAN+rVV10 single point with density of states (12 atoms, 4×4×4 k-mesh, 648-point k-mesh for the density of states): 81 s on 16 vCPUs (Intel Xeon)."]}}